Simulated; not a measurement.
{"formula": "MgHgCd2Se4", "space_group": "I-42m", "property": "point defect", "of": {"defect": "Li on Hg's site"}, "method": {"name": "r²SCAN+rVV10 supercell at one k-point, searched from several starting structures in PBEsol, corrected for its size, and set against HSE06's band edges", "program": "VASP 6.6.1, with our DFT code for the band edges and the permittivity, and pydefect 0.10.1 for the correction", "known_error": "Twenty-four acceptors' levels were 0.26 eV from measured ones on average, and mostly too deep, and localised holes were up to 0.8 eV too deep; formation energies were 0.5 eV off for Schottky and Frenkel pairs, nearly all in halides, and a like calculation of neutral oxygen vacancies was 0.8 eV off."}, "notes": ["Charges from +1 to −1 were calculated, in a supercell of 48 atoms whose images lie 11.3 Å apart. There, at one k-point, VASP relaxed eight defect structures with PBEsol, and then, with r²SCAN+rVV10, the best at each charge that the defect held. A relaxation stops, often at its first step in the second functional, once it is predicted to gain under 4 meV more in the first or 8 meV in the second, and that gain is counted. One that runs out of steps may have up to 50 meV left. The size correction (after Kumagai and Oba) uses a static permittivity of 10.7 to 11.7 by axis.", "The remaining notes are on the crystal's structure and ground state.", "Without spin–orbit coupling, a narrow gap in r²SCAN+rVV10 of a compound of Sb, Te, Hg or Tl can be too wide as well as too narrow.", "With spin–orbit coupling a gap in r²SCAN+rVV10 is usually too narrow, so it needn't be nearer the real one than the gap without."], "caution": "Some of these results are doubtful; see the notes after them.", "structure": {"cell": {"a": 6.058, "c": 12.169}, "sites": [["Mg", "2a", 0, 0, 0], ["Hg", "2b", 0, 0, 0.5], ["Cd", "4d", 0, 0.5, 0.25], ["Se", "8i", 0.2423, 0.2423, 0.1232]], "relaxed_in": "r²SCAN+rVV10", "starting_structure": "a calculated one from the Alexandria database"}, "values": {"host_band_gap_eV": 1.61, "stable_charges": [1, 0, -1], "transition_levels": [{"charges": "+1/0", "above_valence_band_eV": null, "below_conduction_band_eV": null}, {"charges": "0/-1", "above_valence_band_eV": 0.11, "below_conduction_band_eV": 1.5}], "formation_energy_with_fermi_level_at_valence_band_top_eV": {"+1": 1.07, "0": 1.09, "-1": 1.2}, "formation_energy_with_fermi_level_in_mid_gap_eV": 0.39, "growth_for_these_energies": {"favours_the_defect": "most", "chemical_potentials_from_elements_at_0_K_eV": {"Li": -2.1, "Hg": -0.44}, "in_equilibrium_with": ["the phases into which the crystal would decompose, in its place", "solid CdSe from the Materials Project", "solid MgSe from the Materials Project", "solid Li₂Se from the Materials Project", "solid MgSe₂ from the Materials Project"]}, "unpaired_electrons": {"+1": 0, "0": 1, "-1": 0}}, "ground_state": {"method": "r²SCAN+rVV10", "program": "our DFT code", "energy_above_hull_meV_per_atom": 18, "magnetic_order": "none"}, "notes_on_the_results": {"notes": ["Aligned by the mean electrostatic potential, HSE06's valence-band top lies 0.28 eV below r²SCAN+rVV10's, and its conduction-band bottom 0.22 eV above r²SCAN+rVV10's, whose gap is 1.10 eV with the supercell's settings. These values leave out spin–orbit coupling, which narrows the ground state's gap by 0.10 eV. Unless it is said below, a deep level stays put while those edges move, so its depth changes by that edge's shift.", "The level (+1/0) isn't settled, since if the localised hole comes out too deep, it comes out too near the valence band. The crossing (+1/−1) doesn't depend on that, and lies 0.06 eV above the valence-band top. At the level (0/−1) the hole is localised on a single Se (one with 2 Cd, 1 Li and 1 Mg neighbours), though it is at the point of spreading. Its energy is taken from the orbital that it empties, in the distorted cell with that orbital filled, since r²SCAN would spread it out, and moves with the valence-band top from r²SCAN to HSE06. In our tests holes that spread this far over their neighbours came out 0.2 to 0.3 eV too deep in a cell of the usual size.", "At a charge of −1, it has 4 Se at 2.55 Å, where Hg had 4 Se at 2.67 Å. At a charge of +1, it has 4 Se at 2.44 to 2.57 Å, where Hg had 4 Se at 2.67 Å, and lies 0.5 Å off the site, and 2 Se atoms have moved 1.0 Å off their sites. At a charge of 0 the defect has the localised hole. 48% of its orbital is on one Se, with 8% on another Se nearby. The first Se's bond to Mg, of 2.52 Å, lengthens by 0.07 Å, its bond to Li, of 2.56 Å, lengthens by 0.28 Å, and its 2 bonds to Cd, of 2.61 Å, lengthen by between 0.05 and 0.14 Å. The Se moves 0.20 Å relative to those neighbours.", "These energies put the crystal 18 meV per atom above its competing phases, which is within the functional's error, so the chemical potentials are those at which those phases coexist.", "These further numbers aren't settled. The distortion that traps the hole costs 0.34 eV, so that its light would peak at 1.16 eV.", "These numbers aren't settled, and are only for information. Counted from the valence-band top, the runs put the level (+1/0) at 0.02 eV.", "With the Fermi level less than 0.41 eV below the conduction-band bottom its energy is below zero, so it would form until it had pushed the Fermi level back.", "At a charge of 0 the hole is no deeper than so loose a carrier can come out too deep, so it may not be localised at all. The charge 0 is stable by only 0.05 eV, which is within this method's error, so it may not be stable at all. Places off the site weren't searched at a charge of −1, and so small an ion may lie lower at one. This Li has no valence electron left to give once the defect's charge is −1, so at +1 the further holes are on the host's atoms, some of which may have formed a new bond. Only the nearest neighbours are listed, so longer bonds may be left out."]}, "run_times": {"this_property": ["Our DFT code, r²SCAN single point, 2 runs (8 atoms): 10 s (75 k-points) and 16 s (200 k-points) on 4 vCPUs (Intel Xeon).", "Our DFT code, r²SCAN single point with band energies, 3 runs (8 atoms, 75 k-points): from 11 s (bands at 3 k-points) to 28 s (bands at 49 k-points) on 4 vCPUs (Intel Xeon), summing to 54 s.", "Our DFT code, HSE06 single point (8 atoms, 75 k-points): 32 s on 16 vCPUs (Intel Xeon).", "Our DFT code, r²SCAN DFPT Γ-point phonons, permittivity and Born charges with their ground state (8 atoms, 5×5×5 k-mesh, 10×10×10 k-mesh for the field's response in a reduced basis): 21 min on 16 vCPUs (Intel Xeon).", "pydefect, finite-size charge corrections, 11 runs: 2 to 3 s each on 4 vCPUs (AMD EPYC), summing to 23 s.", "Its runs, timed or not, include those on the perfect crystal, and any on an element, but not those behind its hull of competing phases."]}}